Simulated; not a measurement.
{"formula": "Gd2YN3", "space_group": "P-3m1", "property": "band gap", "method": {"name": "HSE06, without phonons or spin–orbit coupling", "program": "dft", "known_error": "In our tests on 27 semiconductors to which it gave under 1 eV, HSE06 missed the measured gap by 0.2 eV on average."}, "notes": ["The least direct gap is taken within one spin.", "HSE06 with spin–orbit coupling isn't set up here for magnets.", "The remaining notes are on the crystal's structure and ground state.", "r²SCAN can choose the wrong magnetic order in a metal."], "caution": "The crystal's structure or ground state is in some doubt; see the notes after the results.", "structure": {"cell": {"a": 3.499, "c": 8.574}, "sites": [["Gd", "2d", "1/3", "2/3", 0.3319], ["Y", "1a", 0, 0, 0], ["N", "1b", 0, 0, 0.5], ["N", "2d", "1/3", "2/3", 0.8361]], "relaxed_in": "r²SCAN", "starting_structure": "a calculated one from the Open Quantum Materials Database"}, "values": {"band_gap_eV": 0.32, "gap_type": "indirect", "valence_top_at": "Γ", "conduction_bottom_at": "M", "least_direct_gap_eV": 0.79, "least_direct_gap_at": "M", "band_gap_with_spin_orbit_eV": null}, "ground_state": {"method": "r²SCAN", "program": "dft", "energy_above_hull_meV_per_atom": 3, "band_gap_eV": 0.0, "magnetic_order": "ferromagnetic", "kind_of_order_is_decided_in_this_method": false}, "notes_on_the_results": {"notes": ["Both edges belong to the majority spin.", "The remaining notes are on the crystal's structure and ground state.", "The magnetic order is undecided, since the lowest states are too close to rank with confidence.", "The gap depends on the order: in r²SCAN and on the same k-points, another state, with opposed spins and no net moment, has a gap of 0.27 eV.", "The ground state's bands, in r²SCAN, touch or overlap only slightly, and that functional can close a real gap."]}, "run_times": {"this_property": ["HSE06 single point with band energies, 3 runs (6 atoms, 243 k-points, spin-polarised): from 21 s (bands at 1 k-point) to 34 s (bands at 5 k-points) on 16 vCPUs (AMD EPYC), summing to 88 s.", "PBEsol+U single point, 2 runs (6 atoms, 36 k-points, spin-polarised): 5 s each on 4 vCPUs (AMD EPYC).", "PBEsol+U search for the lowest filling of the orbitals (6 atoms, 36 k-points, spin-polarised, light settings): 4 s on 4 vCPUs (Intel Xeon).", "Together these used 24 vCPU-minutes."]}}